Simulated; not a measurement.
{"formula": "MgCdTeSe", "space_group": "R3m", "property": "point defect", "of": {"defect": "Se vacancy"}, "method": {"name": "r²SCAN+rVV10 supercell at one k-point, searched from several starting structures in PBEsol, corrected for its size, and set against HSE06's band edges", "program": "VASP 6.6.1, with our DFT code for the band edges and the permittivity, and pydefect 0.10.1 for the correction", "known_error": "Seven anion vacancies' levels were 0.6 eV from measured ones on average; formation energies were 0.5 eV off for Schottky and Frenkel pairs, nearly all in halides, and a like calculation of neutral oxygen vacancies was 0.8 eV off."}, "notes": ["Charges from +2 to −2 were calculated, in a supercell of 48 atoms whose images lie 11.7 Å apart. There, at one mean-value k-point, away from Γ, VASP relaxed 13 defect structures with PBEsol, and then, with r²SCAN+rVV10, the best at each charge that the defect held. A relaxation stops, often at its first step in the second functional, once it is predicted to gain under 4 meV more in the first or 8 meV in the second, and that gain is counted. One that runs out of steps may have up to 50 meV left. The size correction (after Kumagai and Oba) uses a static permittivity of 8.5.", "Only the nearest neighbours are listed, so longer bonds may be left out.", "The remaining notes are on the crystal's structure and ground state.", "The gap in r²SCAN+rVV10 is typically 20 to 30% too narrow, by our tests.", "With spin–orbit coupling a gap in r²SCAN+rVV10 is usually too narrow, so it needn't be nearer the real one than the gap without."], "caution": "Some of these results are doubtful; see the notes after them.", "structure": {"cell": {"a": 4.409, "c": 21.656}, "sites": [["Mg", "3a", 0, 0, 0], ["Cd", "3a", 0, 0, 0.4864], ["Te", "3a", 0, 0, 0.8709], ["Se", "3a", 0, 0, 0.364]], "relaxed_in": "r²SCAN+rVV10", "starting_structure": "a calculated one from the Alexandria database"}, "values": {"host_band_gap_eV": 1.83, "stable_charges": [2, 0], "further_charges_may_be_stable": true, "transition_levels": [{"charges": "+2/0", "above_valence_band_eV": 0.52, "below_conduction_band_eV": 1.31}], "formation_energy_with_fermi_level_at_valence_band_top_eV": {"+2": 0.72, "0": 1.77, "-1": 3.68, "-2": 5.98}, "formation_energy_with_fermi_level_in_mid_gap_eV": 1.77, "growth_for_these_energies": {"favours_the_defect": "most", "chemical_potentials_from_elements_at_0_K_eV": {"Se": -1.92}, "in_equilibrium_with": ["the phases into which the crystal would decompose, in its place", "elemental Cd", "solid CdTe from the Materials Project", "solid MgSe from the Materials Project", "solid MgTe from the Materials Project"]}, "opposite_growth": {"chemical_potentials_from_elements_at_0_K_eV": {"Se": -0.42}, "in_equilibrium_with": ["the phases into which the crystal would decompose, in its place", "elemental Te", "solid CdTe from the Materials Project", "solid CdSe from the Materials Project"], "adds_to_formation_energy_eV": 1.5}}, "ground_state": {"method": "r²SCAN+rVV10", "program": "our DFT code", "energy_above_hull_meV_per_atom": 72, "magnetic_order": "none"}, "notes_on_the_results": {"notes": ["Aligned by the mean electrostatic potential, HSE06's valence-band top lies 0.24 eV below r²SCAN+rVV10's, and its conduction-band bottom 0.10 eV above r²SCAN+rVV10's, whose gap is 1.48 eV with the supercell's settings. These values leave out spin–orbit coupling, which narrows the ground state's gap by 0.26 eV. Unless it is said below, a deep level stays put while those edges move, so its depth changes by that edge's shift.", "The level (+2/0) takes more than one electron at once, and there the charge +1 lies at most 0.52 eV higher (which is what a free hole adds to the charge of 0), so the size of any negative U isn't known. No negative state was found to be stable in the gap (though the crossing (0/−1) lies only 0.09 eV inside the conduction band).", "At a charge of +2, its 3 nearest Mg (at first 2.63 Å away) move about 0.9 Å outwards, and its nearest Cd (at first 2.65 Å away) moves about 0.8 Å outwards. At a charge of 0, one Cd atom nearby moves 1.1 Å towards the site, and then has 3 Te at 3.02 Å and 3 Mg at 3.37 to 3.41 Å.", "At a charge of −2 it or the atoms near it can rearrange, but the best such structure that was found misses being stable by 0.56 eV where it comes nearest: one Cd atom nearby moves 1.5 Å towards the site, and then has 3 Mg at 2.76 to 3.15 Å and 2 Te at 3.18 Å.", "These energies put the crystal 72 meV per atom above its competing phases of other formulas, so it is taken as level with them, which narrows the chemical potentials' range or fixes them.", "With the Fermi level at the conduction-band bottom, Te on Se's site and a distant vacancy of Te together cost 0.9 eV less, so there this vacancy may turn into such a pair.", "No growth is in equilibrium with so unstable a crystal. Its own atoms' chemical potentials are on average 0.07 eV higher than those that are used, and one element's may be many times that, which would shift the formation energies, but not the levels."]}, "run_times": {"this_property": ["Our DFT code, r²SCAN single point, 2 runs (4 atoms): 7 s (108 k-points) and 10 s (338 k-points) on 4 vCPUs (AMD EPYC).", "Our DFT code, r²SCAN single point with band energies, 2 runs (4 atoms, 108 k-points): 6 s (bands at 3 k-points) and 11 s (bands at 68 k-points) on 4 vCPUs (AMD EPYC).", "Our DFT code, HSE06 single point (4 atoms, 108 k-points): 18 s on 16 vCPUs (AMD EPYC).", "Our DFT code, r²SCAN single point with band energies (4 atoms, 196 k-points, bands at 4 k-points): 11 s on 4 vCPUs (Intel Xeon Platinum 8124M).", "Our DFT code, r²SCAN DFPT Γ-point phonons, permittivity and Born charges with their ground state (4 atoms, 108 k-points, 256-point k-mesh for the density and further k-points of its own for the field's response): 78 s on 4 vCPUs (Intel Xeon 6975P-C).", "pydefect, finite-size charge corrections, 13 runs: 2 to 3 s each on 4 vCPUs, summing to 31 s.", "Its runs, timed or not, include those on the perfect crystal, and any on an element, but not those behind its hull of competing phases."]}}